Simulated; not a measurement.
{"formula": "LaPo2", "space_group": "P4/nmm", "property": "relaxed structure and formation energy", "method": {"name": "r²SCAN+rVV10", "program": "our DFT code", "known_error": "On compounds with a large volume per atom in our tests, it missed measured formation enthalpies by 0.06 eV per atom and volumes by 1.7% on average."}, "notes": ["A learned potential took the relaxation's first steps, and DFT finished it. No distortion of lower symmetry was looked for, except any that an order of spins or orbitals brings, so the crystal may be unstable against one.", "The values with spin–orbit coupling rest on a further run, with no atom moved. All the others leave it out. In our tests on six compounds, our DFT code and VASP differed by 0.01 eV per atom on average in the coupling's effect on the formation energy.", "The hull is built from a list of measured and predicted phases of these elements, in the same method. Most of those were relaxed by a learned potential and then loosely by DFT, which in a few left the potential's cell as it was.", "Without spin–orbit coupling, which lowers free atoms of Tl, Pb, Bi and Po, the cohesive energy is too high.", "The density takes Po's mass number as 209.", "The states at the Fermi level are averaged over about 0.1 eV.", "A label such as Po1 counts that element's sites, in the structure's order.", "Rough estimates, from structures that learned potentials relaxed, put some other structures of this formula higher, and DFT didn't calculate them.", "Nearly all the compounds of Po from which the hull is built are copies of like elements' compounds, so a missing competing phase is likelier than usual.", "Polonium has no stable isotope, so this crystal is radioactive."], "structure": {"origin_choice": 2, "cell": {"a": 4.683, "c": 9.472}, "sites": [["La", "2c", 0.25, 0.25, 0.274], ["Po", "2a", 0.75, 0.25, 0], ["Po", "2c", 0.25, 0.25, 0.6329]], "relaxed_in": "r²SCAN+rVV10", "before_relaxation": {"source": "a guess, made by putting other elements into another crystal's structure, with its cell estimated from like compounds, by learned potentials and a fit to DFT's volumes", "space_group": "P4/nmm", "origin_choice": 2, "cell": {"a": 4.695, "c": 9.542}, "sites": [["La", "2c", 0.25, 0.25, 0.2769], ["Po", "2a", 0.75, 0.25, 0], ["Po", "2c", 0.25, 0.25, 0.6345]]}}, "values": {"formation_energy_eV_per_atom": -1.369, "energy_above_hull_meV_per_atom": 0, "cohesive_energy_eV_per_atom": 4.41, "band_gap_eV": 0.0, "states_at_fermi_level_per_eV_per_atom": 0.19, "unenhanced_sommerfeld_coefficient_mJ_per_K2_per_mol_of_atoms": 0.45, "density_g_per_cm3": 8.91, "volume_Å3_per_atom": 34.61, "magnetic_order": "none", "formation_energy_with_spin_orbit_eV_per_atom": -1.275, "band_gap_with_spin_orbit_eV": 0.0, "states_at_fermi_level_with_spin_orbit_per_eV_per_atom": 0.19, "dimensions_of_bonding": 3, "is_polar": false, "nearest_neighbours_Å": {"Po–Po": 3.31, "La–Po": 3.4}, "neighbours": {"La": "9 Po (1 at 3.40, 4 at 3.43 and 4 at 3.50 Å)", "Po1": "4 Po at 3.31 Å and 4 La at 3.50 Å", "Po2": "5 La (1 at 3.40 and 4 at 3.43 Å) [square pyramid]"}, "lowest_mixture_of_other_formulas": [{"formula": "La2Po5", "space_group": "Cmcm", "share_of_atoms": 0.583, "formation_energy_eV_per_atom": -1.199, "structure_is_by_analogy": true}, {"formula": "La2Po3", "space_group": "Pnma", "share_of_atoms": 0.417, "formation_energy_eV_per_atom": -1.559, "structure_is_by_analogy": true}], "energy_above_that_mixture_meV_per_atom": -20}, "notes_on_the_results": {"notes": ["The formation energy is relative to double hcp La and simple cubic Po.", "The relaxed crystal is itself among the listed phases, one built by analogy with a form of LaTe₂.", "No lower state came from starting with parallel spins."]}, "run_times": {"relaxation_and_ground_state": ["The learned potential PET-MAD, first guess at the structure, which DFT may not use (6 atoms): 10 s on 4 vCPUs (Intel Xeon).", "Our DFT code, r²SCAN+rVV10 single point, 5 runs (6 atoms): from 18 s (192 k-points, light settings) to 55 s (192 k-points, spin-polarised, light settings) on 4 vCPUs (Intel Xeon), summing to 3.4 min.", "Our DFT code, r²SCAN+rVV10 relaxation (6 atoms, 192 k-points, 8 steps): 2.7 min on 4 vCPUs (Intel Xeon).", "Our DFT code, r²SCAN+rVV10 single point with band energies (6 atoms, 216 k-points, bands at 121 k-points): 17 s on 16 vCPUs (Intel Xeon).", "Our DFT code, r²SCAN+rVV10 single point with density of states (6 atoms, 108 k-points, 864-point k-mesh for the density of states): 36 s on 4 vCPUs (Intel Xeon).", "Our DFT code, r²SCAN+rVV10+SOC single point with density of states (6 atoms, 108 k-points, 864-point k-mesh for the density of states): 1.9 min on 16 vCPUs (Intel Xeon).", "Together these used 62 vCPU-minutes."]}}